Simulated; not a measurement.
{"formula": "SrAlSi5O2N7", "space_group": "P1", "property": "refractive index and optical absorption", "method": {"name": "r²SCAN by independent particles, moved to HSE06's gap, without excitons, local fields, phonons or spin–orbit coupling", "program": "dft", "known_error": "In our tests on 54 crystals with direct gaps over 1.2 eV, it missed the refractive index measured below the gap by 3% on average, while Abbe numbers were about a quarter too high, and absorption near the edge was often only half the measured."}, "notes": ["The remaining notes are on the crystal's structure and ground state.", "The gap in r²SCAN is typically 20 to 30% too narrow, by our tests."], "values": {"refractive_index_at_long_wavelengths": 1.87, "electronic_permittivity": 3.49, "refractive_index_at_589_nm": 1.9, "refractive_index_at_589_nm_by_polarisation": {"at 43° from b": 1.88, "at 45° from c": 1.9, "at 41° from a": 1.91}, "birefringence_at_long_wavelengths": 0.031, "birefringence_at_589_nm": 0.032, "abbe_number": 45, "onset_of_direct_absorption_at_1_per_μm_eV": 5.49, "onset_above_band_gap_eV": 0.74, "onset_of_direct_absorption_at_10_per_μm_eV": 6.28, "direct_absorption_at_589_nm_per_μm": 0, "efficiency_of_an_ideal_solar_cell_0.5_μm_thick_by_direct_absorption_percent": 0.0}, "structure": {"cell": {"a": 4.897, "b": 6.782, "c": 6.814, "alpha": 74.94, "beta": 69.41, "gamma": 68.91}, "sites": [["Sr", "1a", 0, 0, 0], ["Al", "1a", 0.5637, 0.4952, 0.1316], ["Si", "1a", 0.065, 0.2982, 0.3182], ["Si", "1a", 0.2277, 0.8231, 0.4648], ["Si", "1a", 0.2449, 0.4329, 0.8385], ["Si", "1a", 0.5581, 0.1079, 0.518], ["Si", "1a", 0.7322, 0.624, 0.6439], ["O", "1a", 0.3531, 0.7394, 0.2334], ["O", "1a", 0.8157, 0.4651, 0.4758], ["N", "1a", 0.0548, 0.651, 0.6694], ["N", "1a", 0.3768, 0.193, 0.754], ["N", "1a", 0.4328, 0.2638, 0.3018], ["N", "1a", 0.5072, 0.5268, 0.8728], ["N", "1a", 0.5132, 0.8595, 0.5328], ["N", "1a", 0.958, 0.0652, 0.4276], ["N", "1a", 0.9814, 0.4039, 0.0828]], "relaxed_in": "r²SCAN", "starting_structure": "a calculated one from the Materials Project"}, "ground_state": {"method": "r²SCAN", "program": "dft", "energy_above_hull_meV_per_atom": 21, "magnetic_order": "none"}, "notes_on_the_results": {"notes": ["Every transition is moved up by 0.75 eV, which makes the least direct gap 5.21 eV, as in HSE06. The band gap in HSE06 is 4.75 eV, and without phonons nothing is absorbed between the two.", "The transition across r²SCAN's least direct gap, at Γ, is weak: its Kane energy 2|p|²/m is 0.40 eV, as a mean over polarisations. The first transition at that point whose mean Kane energy is 1 eV or more lies 0.82 eV higher.", "Some polarisation reaches 1 per μm at 5.26 eV, and at 6.00 eV all of them do, a spread of 0.74 eV. The first polarisation lies at 43° from c and the last at 26° from b, 88° apart.", "The onsets share the error of HSE06's gap. In our tests on crystals other than halides to which it gave 4 to 6 eV, HSE06 missed 14 measured band gaps by 0.4 eV on average, nearly always too narrow, and 28 edges of absorption by as much, either way."]}, "run_times": {"this_property": ["HSE06 single point with band energies (16 atoms, 36 k-points, bands at 6 k-points): 24 s on 16 vCPUs (AMD EPYC).", "r²SCAN single point with independent-particle optics, 2 runs (16 atoms, 96 k-points): 31 s (1 k-point for the optics, 32 empty bands) and 18 min (50 empty bands) on 4 vCPUs (AMD EPYC).", "Together these used 80 vCPU-minutes."]}}